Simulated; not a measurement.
{"conductor": "Cu (fcc)", "boundary": "Σ7 (321)[-111] symmetric tilt boundary", "disorientation_deg": 38.2, "guest": "Mg", "series": ["The resistance that guests add to the Σ7 (321)[-111] symmetric tilt boundary of Cu (fcc)", "The resistance that Mg adds to conductors' grain boundaries"], "method": "Landauer transmission at zero bias between two semi-infinite perfect crystals, from plane-wave PAW DFT in our DFT code, in r²SCAN, PBEsol and LAK (the meta-GGA of Lebeda, Aschebrock and Kümmel), all on one structure. The junction's potential comes from a slab of 99 atoms, with about 15 Å or more of each crystal, k-points that span 38 Å or more, a Gaussian smearing of 0.1 eV and no search for lower electronic states. Each crystal's potential comes from a bulk run of its own. The plane waves fade out smoothly around 450 eV in r²SCAN, 360 eV in PBEsol and 570 eV in LAK. The conductance per area, G, is averaged over the electrons' energies at 300 K, with the atoms at rest, and is summed over 1,777 inequivalent k-points in r²SCAN, which the program refined. With G₁ and G₂ the perfect crystals' ballistic conductances, the specific resistance is 1/G − (1/G₁ + 1/G₂)/2, a formula that takes the arriving electrons' directions to be randomised. 1 fΩ m² is 10⁻¹⁵ Ω m². Those sizes and methods are of the cell with 4.18 guests per nm². The clean boundary has the same cutoffs, in its own repeat.", "structure_found_by": "The clean boundary is flat, ordered and at 0 K. 1,609 trials on interatomic potentials, ranked by the learned potential PET-MAD, proposed its forms. r²SCAN relaxed the best in a periodic bicrystal, whose boundaries are about 12 Å apart, and this is the lowest that ended soundly, or the simplest that ties with it. It was then set between two perfect crystals at r²SCAN's lattice, which were held at the offset of that bicrystal's grains, and r²SCAN relaxed the 18 Å between them again, in a slab with about 7 Å or more of each. At 1.05 guests per nm², a learned potential proposed the guest's sites, r²SCAN relaxed 7 of them, and the lowest sound one was taken. Each denser cell starts from that site in a smaller repeat, with no new search, so it needn't be the lowest form at its coverage, and whether it would form wasn't calculated. Every cell was relaxed as a bicrystal with guests at one of its two boundaries, whose grains could part and slide, and then between perfect crystals as the clean one was. The guests are an ordered array, and not a random one. The dilute guest had no moment over 0.1 μB, so no cell has spin.", "tests": "On 15 ordered grain boundaries in 11 conductors, 25 Å of each crystal in the slab changed the resistance by at most 0.5%. Relaxing a region about 10 Å thicker around each of those boundaries changed its resistance by at most 2%. As a second code, SIESTA with TBtrans repeated 200 of our smaller ordered boundaries in PBEsol, on the same structures and by the same formula. Of those, 95 had a guest, and 183 were drawn at random. It gave no result on 2 more. Our DFT code's whole resistance differed from SIESTA's by a median 1.3%, and by at most 20%. In seven null tests, in which the guest was the host's own atom in a shaken supercell, the resistance came within 1.5% of the clean boundary's, and our margin for a real change is twice that. Without the refined run, what the guests add in the main method moved by a median 0.2% of the clean boundary's resistance, and by at most 3%, in 51 cells of 19 cases. A null test at copper's coherent twin was then 3.6% off, so without that run the margin is 7% at a boundary that reflects under a tenth.", "lab_check": "We found no usable measurement of what a known amount of an impurity adds to a boundary's resistance. On elemental metals' clean boundaries this method missed its lab check, as in earlier studies, since real polycrystals resisted up to several times as much.", "the_dilute_site": {"about": "In r²SCAN, PBEsol and RPBE, on r²SCAN's structures, scaled to each method's lattice, at a fixed length and at 0 K. A negative energy favours the boundary over the guest's lowest site in the bulk. In 20 tests, twice the area moved such an energy by about 0.04 eV on average (3 to 6% of the mean size), and by 0.2 eV at most. The lab check above isn't of these energies.", "sort": "in place of Cu", "distance_from_the_boundary's_plane_A": 0.61, "segregation_energy_eV": {"r²SCAN": -0.65, "PBEsol": -0.68, "RPBE": -0.57}}, "by_coverage": [{"guests_per_nm2": 1.05, "guests'_spacing_along_their_rows_and_between_those_A": [9.1, 10.4], "doubts": ["Some of these results are doubtful; see the notes after them."], "results": {"r²SCAN": {"specific_resistance_fOhm_m2": 0.141, "conductance_per_fOhm_m2": 0.9854, "perfect_crystal's_ballistic_conductance_per_fOhm_m2": 1.14, "percent_of_channels_reflected": 13.9, "program's_estimate_of_the_k_sum's_error_in_the_conductance_percent": 0.4}, "PBEsol": {"specific_resistance_fOhm_m2": 0.14, "conductance_per_fOhm_m2": 0.9875, "perfect_crystal's_ballistic_conductance_per_fOhm_m2": 1.15, "percent_of_channels_reflected": 13.8, "program's_estimate_of_the_k_sum's_error_in_the_conductance_percent": 0.5}, "LAK": {"specific_resistance_fOhm_m2": 0.145, "conductance_per_fOhm_m2": 0.9799, "perfect_crystal's_ballistic_conductance_per_fOhm_m2": 1.14, "percent_of_channels_reflected": 14.2, "program's_estimate_of_the_k_sum's_error_in_the_conductance_percent": 0.4}}, "clean_boundary's_specific_resistance_fOhm_m2": {"r²SCAN": 0.157, "PBEsol": 0.155, "LAK": 0.162}, "added_resistance_fOhm_m2": {"r²SCAN": -0.016, "PBEsol": -0.015, "LAK": -0.017}, "added_as_percent_of_the_clean": {"r²SCAN": -10, "PBEsol": -10, "LAK": -11}, "agreement": "All 3 methods with a value have it lower the resistance, by 10% to 11%.", "in_r²SCAN": {"guest's_neighbours_within_1.25_times_its_shortest_bonds_A": {"Cu": [2.57, 2.63, 2.64, 2.67, 2.68, 2.69, 2.7, 2.71, 2.72, 2.95, 3.04, 3.04, 3.05, 3.17]}, "widening_over_the_clean_boundary_A": 0.05, "grains'_slide_from_the_start_A": 0.19, "largest_change_in_a_distance_under_3.5_A_from_the_start_A": 0.14, "guest's_Bader_charge_e": 1.6}, "notes_on_the_results": {"doubts": ["In r²SCAN and PBEsol and LAK this cell or the clean one lacks the second, refined self-consistent run, so their difference is less sure."]}}, {"guests_per_nm2": 4.18, "guests'_spacing_along_their_rows_and_between_those_A": [4.4, 5.5], "doubts": ["Some of these results are doubtful; see the notes after them."], "results": {"r²SCAN": {"specific_resistance_fOhm_m2": 0.151, "conductance_per_fOhm_m2": 0.9765, "perfect_crystal's_ballistic_conductance_per_fOhm_m2": 1.14, "percent_of_channels_reflected": 14.7, "program's_estimate_of_the_k_sum's_error_in_the_conductance_percent": 0.4}, "PBEsol": {"specific_resistance_fOhm_m2": 0.148, "conductance_per_fOhm_m2": 0.9795, "perfect_crystal's_ballistic_conductance_per_fOhm_m2": 1.15, "percent_of_channels_reflected": 14.5, "program's_estimate_of_the_k_sum's_error_in_the_conductance_percent": 0.3}, "LAK": {"specific_resistance_fOhm_m2": 0.154, "conductance_per_fOhm_m2": 0.9718, "perfect_crystal's_ballistic_conductance_per_fOhm_m2": 1.14, "percent_of_channels_reflected": 15.0, "program's_estimate_of_the_k_sum's_error_in_the_conductance_percent": 0.4}}, "clean_boundary's_specific_resistance_fOhm_m2": {"r²SCAN": 0.157, "PBEsol": 0.155, "LAK": 0.162}, "added_resistance_fOhm_m2": {"r²SCAN": -0.006, "PBEsol": -0.007, "LAK": -0.008}, "added_as_percent_of_the_clean": {"r²SCAN": -4, "PBEsol": -5, "LAK": -5}, "agreement": "All 3 methods with a value have it lower the resistance, by 4% to 5%.", "in_r²SCAN": {"guest's_neighbours_within_1.25_times_its_shortest_bonds_A": {"Cu": [2.62, 2.63, 2.64, 2.67, 2.67, 2.69, 2.69, 2.73, 2.73, 3.06, 3.07, 3.11, 3.12, 3.15, 3.16, 3.18]}, "widening_over_the_clean_boundary_A": 0.17, "grains'_slide_from_the_start_A": 0.39, "largest_change_in_a_distance_under_3.5_A_from_the_start_A": 0.31, "guest's_Bader_charge_e": 1.6}, "notes_on_the_results": {"doubts": ["From its start at the searched site the grains slid by 0.4 Å, and neighbours' distances changed by up to 0.3 Å. So the boundary has changed its form, and the added resistance includes that.", "In r²SCAN and PBEsol and LAK this cell or the clean one lacks the second, refined self-consistent run, so their difference is less sure."]}}], "the_boundary": {"about": "In r²SCAN, for the clean boundary in the periodic bicrystal. A bond joins atoms within 3.05 Å. An atom is disturbed if its neighbours lie, as a root mean square, over a tenth of the shortest bond from their places in either grain.", "lattice_constants_A": [3.576, 3.576, 3.576], "energy_J_m2": 0.951, "excess_volume_A3_per_A2": 0.25, "repeat's_area_A2": 23.9, "the_boundary's_plane_is": "no mirror or glide plane", "disturbed_atoms_per_nm2": 41.8, "net_bonds_missing_per_nm2": 16.7, "shortest_distances_A": {"bicrystal": {"Cu–Cu": 2.31}, "bulk": {"Cu–Cu": 2.53}}}, "structure_at_4.18_guests_per_nm2": {"guest's_place_among_the_atoms_between_counted_from_0": 16, "repeat_in_the_plane_A": [[4.1288, 3.8621, 0.0], [-2.0644, 3.8621, 0.0]], "lower_crystal": {"fills_the_heights_below_A": 3.216, "vectors_A": [[-2.0644, 3.8621, 0.0], [-4.1288, -3.8621, 0.0], [0.0, -2.4828, 0.4778]], "atoms_A": [["Cu", -0.833, 3.987, 6.322]]}, "atoms_between_A": [["Cu", 1.231, 3.437, 3.453], ["Cu", -0.835, 4.813, 3.934], ["Cu", -0.837, 2.331, 4.413], ["Cu", 3.291, 3.716, 4.89], ["Cu", 1.227, 5.096, 5.373], ["Cu", 1.225, 2.61, 5.839], ["Cu", -0.839, 3.983, 6.319], ["Cu", 3.282, 5.368, 6.818], ["Cu", 1.225, 6.765, 7.283], ["Cu", 1.224, 4.267, 7.759], ["Cu", 1.212, 1.766, 8.212], ["Cu", -0.839, 3.148, 8.729], ["Cu", 3.267, 4.569, 9.274], ["Cu", 1.234, 5.964, 9.632], ["Cu", 1.236, 3.389, 10.101], ["Cu", -0.897, 4.797, 10.562], ["Mg", -0.686, 2.438, 11.799], ["Cu", 1.141, 5.046, 11.801], ["Cu", 3.189, 3.673, 11.798], ["Cu", -0.901, 4.795, 13.037], ["Cu", 1.231, 3.387, 13.497], ["Cu", 1.228, 5.966, 13.967], ["Cu", 3.26, 4.571, 14.323], ["Cu", -0.846, 3.149, 14.873], ["Cu", 1.203, 1.767, 15.387], ["Cu", 1.214, 4.27, 15.838], ["Cu", 1.215, 6.767, 16.315], ["Cu", 3.271, 5.368, 16.78], ["Cu", -0.85, 3.984, 17.282], ["Cu", 1.214, 2.611, 17.757], ["Cu", 1.214, 5.098, 18.223], ["Cu", 3.278, 3.718, 18.712], ["Cu", -0.85, 2.332, 19.187], ["Cu", -0.849, 4.817, 19.667], ["Cu", 1.215, 3.439, 20.145], ["Cu", 1.215, 5.92, 20.618], ["Cu", 3.28, 4.541, 21.104]], "upper_crystal": {"fills_the_heights_above_A": 21.341, "vectors_A": [[2.0644, -3.8621, 0.0], [4.1288, 3.8621, 0.0], [0.0, 2.4828, 0.4778]], "atoms_A": [["Cu", 3.28, 3.712, 18.713]]}}, "run_times": ["r²SCAN relaxation between two leads, in our DFT code (67 atoms): 10 s on one H200.", "r²SCAN relaxation of a bicrystal and its third vector, in our DFT code, 2 runs (200 atoms): 150 to 280 s each on 32 vCPUs (AMD EPYC, Intel Xeon).", "r²SCAN relaxation between two leads, in our DFT code, 2 runs (67 to 268 atoms): 245 to 1,096 s each on 32 vCPUs (Intel Xeon).", "r²SCAN transmission in our DFT code, 2 runs (99 to 396 atoms): 106 to 699 s each on one H100.", "PBEsol transmission in our DFT code (396 atoms): 744 s on one H100.", "LAK transmission in our DFT code, 2 runs (99 to 396 atoms): 151 to 970 s each on one H100.", "PBEsol transmission in our DFT code, 2 runs (99 atoms): 1,320 to 2,897 s each on 32 vCPUs (AMD EPYC).", "r²SCAN relaxation of a bicrystal and its third vector, in our DFT code, 2 runs (50 atoms): 54 to 161 s each on 16 vCPUs (Intel Xeon, Intel Xeon 6975P-C).", "r²SCAN transmission in our DFT code (99 atoms): 1,316 s on 32 vCPUs (AMD EPYC).", "LAK transmission in our DFT code (99 atoms): 1,148 s on 32 vCPUs (AMD EPYC)."]}